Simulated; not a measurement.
{"formula": "Co2NiPtN", "space_group": "P4/mmm", "property": "plasma frequency and Fermi velocity", "method": {"name": "r²SCAN", "program": "The DFT code and BoltzTraP2 26.3.1", "known_error": "In our tests on 28 metals, its plasma frequencies missed the measured ones by 13% in the median and were mostly too high, most of all in the magnets Fe and FeSn, at 1.7 and 2.6 times the measured."}, "notes": ["BoltzTraP2 interpolated the bands from 810 irreducible k-points. The sums over the Fermi surface are at 300 K, without spin–orbit coupling. The plasma frequency is Drude's, unscreened. All electrons are taken to have one mean free path λ, which isn't calculated. Correlations that make electrons heavier are left out.", "These are the figures of the magnetic order that is given, and can change much with that order.", "The remaining notes are on the crystal's structure and ground state.", "r²SCAN can give a metal moments that are too large, or that the real one lacks, and can choose the wrong order."], "structure": {"cell": {"a": 3.773, "c": 3.834}, "sites": [["Co", "2e", 0, 0.5, 0.5], ["Ni", "1a", 0, 0, 0], ["Pt", "1c", 0.5, 0.5, 0], ["N", "1b", 0, 0, 0.5]], "relaxed_in": "r²SCAN", "starting_structure": "a calculated one from the Alexandria database"}, "values": {"plasma_frequency_eV": 3.29, "rms_fermi_velocity_1e5_m_per_s": 2.34, "resistivity_times_mean_free_path_1e-16_ohm_m2": 13.1, "lowest_plasma_frequency_eV": 3.23, "highest_plasma_frequency_eV": 3.33, "resistivity_times_mean_free_path_along_best_axis_1e-16_ohm_m2": 12.5, "resistivity_times_mean_free_path_along_worst_axis_1e-16_ohm_m2": 14.5, "spin_polarisation_of_current_percent": 6}, "ground_state": {"method": "r²SCAN", "program": "dft", "energy_above_hull_meV_per_atom": 75, "magnetic_order": "ferromagnetic"}, "notes_on_the_results": {"notes": ["The plasma frequency is 3.33 eV in the ab plane and 3.23 along c, with a root mean square of 3.29.", "The resistivity times λ is 12.5 × 10⁻¹⁶ Ω m² in the ab plane and 14.5 along c, with a harmonic mean of 13.1.", "The mean plasma frequency is 2.40 eV for the majority spin and 2.25 eV for the minority spin, which add in squares. In these sums the two spins have 0.08 and 0.75 states per eV and atom, with root-mean-square velocities of 5.56 and 1.68 × 10⁵ m/s. With one relaxation time, the current's spin polarisation is 6%, in favour of the majority spin."]}, "run_times": {"this_property": ["r²SCAN single point with band energies (5 atoms, 1,568 k-points, bands at 135 k-points, spin-polarised): 31 s on 4 vCPUs (Intel Xeon).", "r²SCAN single point with band energies, 4 runs (5 atoms, 1,568 k-points, spin-polarised): from 10 s (bands at 322 k-points) to 14 s (bands at 810 k-points) on 16 vCPUs (AMD EPYC), summing to 51 s.", "BoltzTraP2, band interpolation and Boltzmann transport, 3 runs (5 atoms, 11 bands): from 9 s (135 irreducible k-points) to 13 s (810 irreducible k-points) on 4 vCPUs (Intel Xeon), summing to 34 s.", "Together these used 18 vCPU-minutes."]}}